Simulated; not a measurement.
{"formula": "Pd2Pt3Ga", "space_group": "C2/m", "property": "optical response and colour of a metal", "method": {"name": "r²SCAN", "program": "dft", "known_error": "In our tests on 21 metals, its reflectance near 633 nm missed the measured one by 4 percentage points in the median, but by 19 to 28 in copper, TiN and AuAl₂, and in an earlier test by 38 in VN."}, "notes": ["The spectrum is that of independent particles, without local fields or spin–orbit coupling. The free electrons' damping isn't calculated, but taken as 0.1 eV. The transitions between bands are smeared by 0.1 eV, and their lifetimes, which would smooth peaks and dips, are left out.", "A reflectance is a flat surface's at normal incidence, and the colour is that of its mirror reflection in daylight. They and ε are means over polarisations. The film is free-standing and has that mean ε, and the sunlight is AM1.5G. The sphere is far smaller than the wavelength, and a value for a range is a mean over photon energy.", "The lowest plasmon is taken as the first energy at which ε₁ rises through zero with an ε₂ under 2, or under 5 if that zero is sharp."], "structure": {"cell": {"a": 4.864, "b": 8.434, "c": 8.916, "beta": 100.49}, "sites": [["Pd", "2a", 0, 0, 0], ["Pd", "2d", 0, 0.5, 0.5], ["Pd", "4g", 0, 0.3341, 0], ["Pt", "4i", 0.2376, 0, 0.7393], ["Pt", "8j", 0.2489, 0.1713, 0.2605], ["Ga", "4h", 0, 0.1671, 0.5]], "relaxed_in": "r²SCAN", "starting_structure": "a calculated one from the Alexandria database"}, "values": {"unscreened_plasma_energy_of_free_electrons_eV": 4.84, "least_unscreened_plasma_energy_over_polarisations_eV": 3.67, "polarisation_of_plasmon_and_onset": "in the direction in which the crystal conducts best", "lowest_plasmon_eV": null, "interband_onset_eV": null, "reflectance_percent": {"450 nm": 60, "550 nm": 66, "633 nm": 69, "650 nm": 70}, "permittivity_at_633_nm": {"ε1": -14, "ε2": 22}, "interband_ε2": {"0.5 eV": 119, "0.75 eV": 66, "1 eV": 46, "1.25 eV": 37, "1.5 eV": 31, "2 eV": 21, "3 eV": 11, "5 eV": 5.7}, "plasmonic_quality_−ε1/ε2_at_633_nm": 0.63, "colour_CIELAB": {"L*": 85, "a*": 0, "b*": 5, "C*": 5}, "sunlight_absorbed_by_an_opaque_piece_percent": 29, "daylight_through_a_10_nm_film_percent": 21, "width_of_hyperbolic_range_eV": 0.0, "absorption_of_a_small_sphere_in_water_um2_per_um3": {"400 to 700 nm": 16, "700 to 1350 nm": 3.2}, "mean_interband_ε2_from_800_to_2500_nm": 54}, "ground_state": {"method": "r²SCAN", "program": "dft", "energy_above_hull_meV_per_atom": 70, "magnetic_order": "none"}, "notes_on_the_results": {"notes": ["The free electrons' plasma energy is 4.84 eV (5.5 at 10° from a, 5.2 along b and 3.7 nearly perpendicular to the ab plane). The plasmon is given for light polarised in the direction in which the crystal conducts best. That polarisation's ε₁ first rises through zero at 5.74 eV, but with an ε₂ of 5.4 that is too damped to count as a plasmon. That polarisation has no plasmon up to 24 eV.", "For light polarised in the direction in which the crystal conducts best, the ε₂ of the transitions between bands is already over 1 at 0.3 eV, the lowest energy that is looked at, so no onset is given.", "At 633 nm, depending on the polarisation, the reflectance runs from 68 to 71%, a contrast of 4 points by the unrounded values.", "The absorption of a small sphere of it in water has no strong, clear peak between 0.5 and 5 eV, but rises to 79 μm² per μm³ by 5 eV. The sphere's plasmon needs ε₁ near −3.5 and a small ε₂.", "From 6.21 eV to 6.94 eV, ε₁ is negative for one polarisation and positive for another, and that is the widest of several such stretches. But to count as hyperbolic it has to be larger in size than ε₂ in both, and no such range is 0.05 eV wide. Within that stretch it comes nearest at 6.56 eV, where ε is −0.44 + 5.1i perpendicular to the ab plane and 0.39 + 5.5i along a."]}, "run_times": {"this_property": ["r²SCAN single point with independent-particle optics (12 atoms, 300 k-points, 211 bands, k·p interpolation between the k-points): 3.4 min on 16 vCPUs (Intel Xeon)."]}}